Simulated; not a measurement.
{"material": "Ru(0001) on CaTiO₃(001) (orthorhombic perovskite structure)", "family": "metal films on oxides and halides", "design": {"metal": "Ru(0001)", "substrate": "CaTiO3(001)"}, "interface": "Ru(0001) on CaTiO₃(001) (orthorhombic perovskite structure)", "metal_structure": "hcp", "model": "A clean film on a clean face, at 0 K. It is strained to a common cell with at least six of its atoms to a layer, and never to a smaller one or a multiple of that, even where the two lattices match, so it usually meets the face at many different sites. The work of adhesion is the work to part them, or twice the metal's surface energy if that is less. The contact angle follows from it by the Young–Dupré equation.", "method": "r²SCAN+rVV10 with PAW at 450 eV, in the DFT code. The learned potential PET-MAD searched for the face's reconstruction and the film's placing, and DFT relaxed the lowest that it found, with the ceramic's lower half held and the film's outer layers rigid. There is no dipole correction. Each material's crystal and surface energy, and an insulator's band edges, were calculated once beforehand, and aren't among this design's timed runs.", "check_against_measurements": {"summary": "The work of adhesion was compared with published wetting, mostly read at second hand (Harding 1970, Ogino 1973, Li 1992, Gladkikh 2015, and others). Nearly all is of liquid drops, whose works were divided by 0.78, the median ratio of the liquids' measured tensions to the calculated surface energies. On 46 pairs, changes were 0.73 J/m² off, against 0.84 for predicting none, but changes of substrate alone were no better than predicting none, and Fe, Co and Ni on silica came out about 1 J/m² too low. So the least change is supported only for a change of metal. A single contact angle, fitted to all pairs, does better, at 0.60. Pairs that reacted in the laboratory were left out, though some are allowed here, such as Ti on MgO. The angle was not scored, and the height and the barrier are unchecked. Three pairs that were found later, on Y₂O₃ and BaTiO₃, were missed by 0.4 to 0.6 J/m², and leave those figures nearly as they are. Only 16 of the listed crystals were compared, so the rest are unchecked, as are films of Sb, Bi and compounds.", "properties": {"work of adhesion": {"bar": "missed, with an error in a change of 0.73 J/m² where at most 0.45 was allowed, and 73% of signs right where 80% were needed", "least_change_taken_as_resolved": "0.8 J/m²"}}, "failed": {"a work of adhesion's change between two substrates": "an error in a change of 0.68 J/m², against a bar of 0.45 and 0.60 for predicting no change"}}, "warnings": ["A barrier below about 1 eV may be no barrier at all, since r²SCAN's Fermi level stops near its own conduction edge, which lies up to 0.8 eV below HSE06's.", "There is no Hubbard U, and no spin unless the metal is a magnet, so electrons that pass to the oxide's cations are poorly described."], "work_of_adhesion_J_per_m2": 1.41, "work_to_part_J_per_m2": 1.41, "work_to_part_before_sides_relax_J_per_m2": 2.25, "work_to_part_by_PET_MAD_J_per_m2": 0.8, "given_back_as_sides_relax_J_per_m2": {"film": 0.09, "ceramic": 0.75}, "contact_angle_degrees": 124, "metal_surface_energy_J_per_m2": 3.24, "ceramic_surface_energy_mean_of_both_faces_J_per_m2": 1.35, "first_layer_above_highest_ceramic_atom_angstrom": 1.62, "first_layer_to_nearest_ceramic_atom": {"Ru–O": {"least_angstrom": 2.02, "mean_angstrom": 2.46, "film_atoms": 20, "film_atoms_near_the_least": 13, "near_means_within_angstrom": 0.35}, "Ru–Ca": {"least_angstrom": 2.97, "mean_angstrom": 3.41, "film_atoms": 20, "film_atoms_near_the_least": 10, "near_means_within_angstrom": 0.35}, "Ru–Ti": {"least_angstrom": 2.63, "mean_angstrom": 3.33, "film_atoms": 20, "film_atoms_near_the_least": 4, "near_means_within_angstrom": 0.35}}, "in_the_top_angstrom_of_a_cell_of_the_bare_face": "4 O, 2 Ca and 2 Ti", "area_angstrom2": 124.0, "film_principal_strains": [0.0025, -0.0169], "angle_as_laid_between_film_shortest_in_plane_bond_and_face_shortest_repeat_degrees": 25.0, "k_mesh": [3, 2, 1], "electron_barrier_with_HSE06_edges_eV": 0.31, "ceramic_HSE06_gap_on_its_mesh_eV": 3.94, "barrier_range_over_the_middle_atoms_eV": 0.83, "barrier_definition": "The bulk's HSE06 conduction edge, lined up on the electrostatic potential at the slab's middle atoms, less the slab's r²SCAN+rVV10 Fermi level. The range is the span of those atoms' line-ups. That span is between single sites of a thin, relaxed slab, and isn't the mean's error. In 173 test designs the innermost atoms alone moved the mean by at most about 0.25 eV.", "bulk_HSE06_and_r2SCAN_edges_seconds_on_16_CPUs": 83, "crystals": ["CaTiO₃ is indexed in Pnma, with a = 5.435 Å, b = 7.608 Å, c = 5.350 Å, as DFT relaxed it. It started from the Crystallography Open Database's entry 1567488, which PET-MAD relaxed first."], "structure_relaxed_by_PET_MAD": {"cell_angstrom": [[5.435, 7.608, 0.0], [-10.869, 7.608, 0.0], [0.0, 0.0, 29.228]], "elements": ["O", "O", "O", "O", "O", "O", "O", "O", "O", "Ca", "Ca", "Ca", "Ti", "Ti", "Ti", "Ti", "Ti", "Ti", "Ca", "Ca", "Ca", "O", "O", "O", "O", "O", "O", "O", "O", "O", "O", "O", "O", "O", "O", "O", "O", "O", "O", "Ca", "Ca", "Ca", "Ti", "Ti", "Ti", "Ti", "Ti", "Ti", "Ca", "Ca", "Ca", "O", "O", "O", "O", "O", "O", "O", "O", "O", "O", "O", "O", "O", "O", "O", "O", "O", "O", "Ca", "Ca", "Ca", "Ti", "Ti", "Ti", "Ti", "Ti", "Ti", "Ca", "Ca", "Ca", "O", "O", "O", "O", "O", "O", "O", "O", "O", "O", "O", "O", "O", "O", "O", "O", "O", "O", "Ca", "Ca", "Ca", "Ti", "Ti", "Ti", "Ti", "Ti", "Ti", "Ca", "Ca", "Ca", "O", "O", "O", "O", "O", "O", "O", "O", "O", "Ru", "Ru", "Ru", "Ru", "Ru", "Ru", "Ru", "Ru", "Ru", "Ru", "Ru", "Ru", "Ru", "Ru", "Ru", "Ru", "Ru", "Ru", "Ru", "Ru", "Ru", "Ru", "Ru", "Ru", "Ru", "Ru", "Ru", "Ru", "Ru", "Ru", "Ru", "Ru", "Ru", "Ru", "Ru", "Ru", "Ru", "Ru", "Ru", "Ru", "Ru", "Ru", "Ru", "Ru", "Ru", "Ru", "Ru", "Ru", "Ru", "Ru", "Ru", "Ru", "Ru", "Ru", "Ru", "Ru", "Ru", "Ru", "Ru", "Ru", "Ru", "Ru", "Ru", "Ru", "Ru", "Ru", "Ru", "Ru", "Ru", "Ru", "Ru", "Ru", "Ru", "Ru", "Ru", "Ru", "Ru", "Ru", "Ru", "Ru"], "positions_angstrom": [[-0.917, 11.352, 5.5], [-6.352, 11.352, 5.5], [-0.917, 3.744, 5.5], [-0.917, 7.666, 5.5], [-6.352, 7.666, 5.5], [4.517, 7.666, 5.5], [-2.886, 13.313, 5.98], [2.549, 5.705, 5.98], [-2.886, 5.705, 5.98], [-5.208, 9.509, 6.401], [0.227, 1.901, 6.401], [0.227, 9.509, 6.401], [-2.404, 7.555, 6.432], [-7.839, 7.555, 6.432], [3.031, 7.555, 6.432], [-2.404, 11.463, 6.432], [-7.839, 11.463, 6.432], [-2.404, 3.855, 6.432], [-5.246, 5.705, 6.199], [-5.246, 13.313, 6.199], [0.188, 5.705, 6.199], [-2.844, 9.509, 6.447], [-8.278, 9.509, 6.447], [2.591, 9.509, 6.447], [-4.314, 11.598, 7.495], [1.121, 3.99, 7.495], [-4.314, 3.99, 7.495], [-9.749, 7.42, 7.495], [1.121, 7.42, 7.495], [-4.314, 7.42, 7.495], [-1.641, 11.666, 8.058], [-7.075, 11.666, 8.058], [-1.641, 4.058, 8.058], [-7.075, 7.352, 8.058], [3.794, 7.352, 8.058], [-1.641, 7.352, 8.058], [-0.138, 9.509, 8.684], [-5.572, 9.509, 8.684], [-0.138, 1.902, 8.684], [-2.866, 13.313, 9.132], [2.568, 5.705, 9.132], [-2.866, 5.705, 9.132], [-5.295, 7.622, 9.054], [-10.73, 7.622, 9.054], [0.14, 7.622, 9.054], [-5.295, 11.397, 9.054], [0.14, 3.789, 9.054], [-5.295, 3.789, 9.054], [-2.463, 9.509, 9.134], [-7.897, 9.509, 9.134], [-2.463, 1.901, 9.134], [-5.307, 13.313, 9.452], [0.127, 5.705, 9.452], [-5.307, 5.705, 9.452], [-3.856, 11.104, 10.22], [1.579, 3.496, 10.22], [-3.856, 3.496, 10.22], [-3.856, 7.916, 10.22], [-9.291, 7.916, 10.22], [1.579, 7.916, 10.22], [-1.138, 11.127, 10.727], [-6.575, 11.138, 10.733], [-1.151, 3.506, 10.704], [-1.134, 7.899, 10.738], [-6.57, 7.895, 10.732], [4.306, 7.896, 10.739], [-8.04, 5.712, 11.463], [2.821, 5.708, 11.44], [-2.615, 5.718, 11.451], [-5.192, 9.527, 11.732], [0.24, 1.927, 11.788], [0.251, 9.528, 11.756], [-2.618, 7.623, 11.802], [-8.066, 7.627, 11.819], [2.845, 7.616, 11.829], [-2.602, 11.39, 11.838], [-8.068, 11.418, 11.822], [-2.634, 3.779, 11.828], [-5.582, 5.704, 11.726], [-5.569, 13.331, 11.759], [-0.157, 5.653, 11.72], [-2.885, 9.509, 12.206], [-8.277, 9.528, 12.21], [2.547, 9.476, 12.224], [-4.313, 11.74, 12.926], [1.064, 4.105, 12.89], [-4.399, 4.082, 12.848], [-9.771, 7.348, 12.914], [1.08, 7.211, 12.962], [-4.332, 7.277, 12.937], [-1.632, 11.593, 13.45], [-7.001, 11.7, 13.44], [-1.621, 4.013, 13.35], [-7.046, 7.378, 13.441], [3.839, 7.348, 13.434], [-1.657, 7.432, 13.455], [-0.082, 9.466, 14.199], [-5.538, 9.517, 14.122], [-0.192, 1.907, 14.199], [-8.195, 5.693, 14.532], [2.668, 5.72, 14.537], [-2.739, 5.697, 14.518], [-5.34, 7.586, 14.425], [-10.663, 7.635, 14.536], [0.071, 7.554, 14.435], [-5.287, 11.437, 14.456], [0.086, 3.808, 14.507], [-5.253, 3.817, 14.5], [-2.479, 9.513, 14.494], [-7.886, 9.582, 14.468], [-2.535, 1.797, 14.513], [-5.226, 13.352, 15.033], [-0.354, 5.643, 15.026], [-5.505, 5.684, 14.987], [-3.766, 11.173, 15.554], [1.721, 3.707, 15.305], [-3.596, 3.692, 15.263], [-3.864, 7.791, 15.613], [-9.064, 7.909, 15.455], [1.577, 7.642, 15.577], [0.431, 18.452, 17.308], [-2.31, 14.687, 17.319], [-4.821, 13.496, 17.319], [-1.735, 19.979, 17.416], [-1.941, 17.344, 17.446], [-4.432, 16.152, 17.326], [-6.889, 15.08, 17.382], [-3.871, 21.551, 17.406], [-4.14, 18.821, 17.306], [-6.628, 17.674, 17.34], [-9.105, 16.492, 17.395], [-6.149, 23.047, 17.423], [-6.311, 20.42, 17.205], [-8.82, 19.159, 17.274], [-11.313, 18.029, 17.344], [-8.258, 24.513, 17.484], [-8.554, 21.919, 17.368], [-11.043, 20.719, 17.194], [-2.598, 11.941, 17.32], [0.147, 15.782, 17.3], [-4.116, 12.11, 19.417], [-1.379, 15.887, 19.433], [-3.85, 14.752, 19.405], [-6.271, 13.628, 19.454], [-1.096, 18.571, 19.475], [-3.576, 17.431, 19.429], [-5.992, 16.303, 19.441], [-8.44, 15.147, 19.471], [-3.301, 20.073, 19.43], [-5.734, 18.969, 19.37], [-8.179, 17.82, 19.398], [-10.621, 16.675, 19.475], [-5.467, 21.584, 19.44], [-7.885, 20.446, 19.345], [-10.353, 19.343, 19.356], [-12.789, 18.206, 19.441], [-7.636, 23.106, 19.477], [-10.111, 21.959, 19.401], [-1.647, 13.24, 19.339], [1.021, 17.043, 19.478], [0.424, 18.447, 21.6], [-2.294, 14.643, 21.6], [-4.739, 13.502, 21.6], [-1.75, 19.968, 21.6], [-2.022, 17.306, 21.6], [-4.468, 16.164, 21.6], [-6.913, 15.023, 21.6], [-3.924, 21.49, 21.6], [-4.196, 18.827, 21.6], [-6.642, 17.686, 21.6], [-9.087, 16.545, 21.6], [-6.098, 23.011, 21.6], [-6.37, 20.349, 21.6], [-8.815, 19.208, 21.6], [-11.261, 18.066, 21.6], [-8.272, 24.533, 21.6], [-8.544, 21.87, 21.6], [-10.989, 20.729, 21.6], [-2.566, 11.98, 21.6], [0.152, 15.784, 21.6], [-4.105, 12.107, 23.728], [-1.388, 15.911, 23.728], [-3.834, 14.77, 23.728], [-6.279, 13.628, 23.728], [-1.116, 18.574, 23.728], [-3.562, 17.432, 23.728], [-6.008, 16.291, 23.728], [-8.453, 15.15, 23.728], [-3.29, 20.095, 23.728], [-5.736, 18.954, 23.728], [-8.181, 17.813, 23.728], [-10.627, 16.672, 23.728], [-5.464, 21.617, 23.728], [-7.91, 20.475, 23.728], [-10.355, 19.334, 23.728], [-12.801, 18.193, 23.728], [-7.638, 23.138, 23.728], [-10.084, 21.997, 23.728], [-1.66, 13.248, 23.728], [1.058, 17.052, 23.728]]}, "structure_relaxed_by_DFT": {"cell_angstrom": [[5.435, 7.608, 0.0], [-10.869, 7.608, 0.0], [0.0, 0.0, 29.228]], "elements": ["O", "O", "O", "O", "O", "O", "O", "O", "O", "Ca", "Ca", "Ca", "Ti", "Ti", "Ti", "Ti", "Ti", "Ti", "Ca", "Ca", "Ca", "O", "O", "O", "O", "O", "O", "O", "O", "O", "O", "O", "O", "O", "O", "O", "O", "O", "O", "Ca", "Ca", "Ca", "Ti", "Ti", "Ti", "Ti", "Ti", "Ti", "Ca", "Ca", "Ca", "O", "O", "O", "O", "O", "O", "O", "O", "O", "O", "O", "O", "O", "O", "O", "O", "O", "O", "Ca", "Ca", "Ca", "Ti", "Ti", "Ti", "Ti", "Ti", "Ti", "Ca", "Ca", "Ca", "O", "O", "O", "O", "O", "O", "O", "O", "O", "O", "O", "O", "O", "O", "O", "O", "O", "O", "Ca", "Ca", "Ca", "Ti", "Ti", "Ti", "Ti", "Ti", "Ti", "Ca", "Ca", "Ca", "O", "O", "O", "O", "O", "O", "O", "O", "O", "Ru", "Ru", "Ru", "Ru", "Ru", "Ru", "Ru", "Ru", "Ru", "Ru", "Ru", "Ru", "Ru", "Ru", "Ru", "Ru", "Ru", "Ru", "Ru", "Ru", "Ru", "Ru", "Ru", "Ru", "Ru", "Ru", "Ru", "Ru", "Ru", "Ru", "Ru", "Ru", "Ru", "Ru", "Ru", "Ru", "Ru", "Ru", "Ru", "Ru", "Ru", "Ru", "Ru", "Ru", "Ru", "Ru", "Ru", "Ru", "Ru", "Ru", "Ru", "Ru", "Ru", "Ru", "Ru", "Ru", "Ru", "Ru", "Ru", "Ru", "Ru", "Ru", "Ru", "Ru", "Ru", "Ru", "Ru", "Ru", "Ru", "Ru", "Ru", "Ru", "Ru", "Ru", "Ru", "Ru", "Ru", "Ru", "Ru", "Ru"], "positions_angstrom": [[-0.917, 11.352, 5.5], [-6.352, 11.352, 5.5], [-0.917, 3.744, 5.5], [-0.917, 7.666, 5.5], [-6.352, 7.666, 5.5], [4.517, 7.666, 5.5], [-2.886, 13.313, 5.98], [2.549, 5.705, 5.98], [-2.886, 5.705, 5.98], [-5.208, 9.509, 6.401], [0.227, 1.901, 6.401], [0.227, 9.509, 6.401], [-2.404, 7.555, 6.432], [-7.839, 7.555, 6.432], [3.031, 7.555, 6.432], [-2.404, 11.463, 6.432], [-7.839, 11.463, 6.432], [-2.404, 3.855, 6.432], [-5.246, 5.705, 6.199], [-5.246, 13.313, 6.199], [0.188, 5.705, 6.199], [-2.844, 9.509, 6.447], [-8.278, 9.509, 6.447], [2.591, 9.509, 6.447], [-4.314, 11.598, 7.495], [1.121, 3.99, 7.495], [-4.314, 3.99, 7.495], [-9.749, 7.42, 7.495], [1.121, 7.42, 7.495], [-4.314, 7.42, 7.495], [-1.641, 11.666, 8.058], [-7.075, 11.666, 8.058], [-1.641, 4.058, 8.058], [-7.075, 7.352, 8.058], [3.794, 7.352, 8.058], [-1.641, 7.352, 8.058], [-0.138, 9.509, 8.684], [-5.572, 9.509, 8.684], [-0.138, 1.902, 8.684], [-2.866, 13.313, 9.132], [2.568, 5.705, 9.132], [-2.866, 5.705, 9.132], [-5.295, 7.622, 9.054], [-10.73, 7.622, 9.054], [0.14, 7.622, 9.054], [-5.295, 11.397, 9.054], [0.14, 3.789, 9.054], [-5.295, 3.789, 9.054], [-2.463, 9.509, 9.134], [-7.897, 9.509, 9.134], [-2.463, 1.901, 9.134], [-5.307, 13.313, 9.452], [0.127, 5.705, 9.452], [-5.307, 5.705, 9.452], [-3.856, 11.104, 10.22], [1.579, 3.496, 10.22], [-3.856, 3.496, 10.22], [-3.856, 7.916, 10.22], [-9.291, 7.916, 10.22], [1.579, 7.916, 10.22], [-1.124, 11.106, 10.695], [-6.575, 11.12, 10.689], [-1.147, 3.513, 10.653], [-1.122, 7.92, 10.699], [-6.563, 7.91, 10.693], [4.307, 7.872, 10.692], [-8.004, 5.709, 11.426], [2.819, 5.689, 11.418], [-2.601, 5.733, 11.436], [-5.176, 9.533, 11.698], [0.193, 1.912, 11.754], [0.251, 9.5, 11.841], [-2.579, 7.636, 11.812], [-8.069, 7.632, 11.791], [2.757, 7.608, 11.852], [-2.582, 11.403, 11.811], [-8.086, 11.411, 11.788], [-2.641, 3.795, 11.808], [-5.562, 5.698, 11.752], [-5.623, 13.365, 11.753], [-0.138, 5.726, 11.789], [-2.865, 9.518, 12.174], [-8.279, 9.518, 12.175], [2.611, 9.492, 12.172], [-4.298, 11.753, 12.887], [1.096, 4.118, 12.876], [-4.354, 4.081, 12.828], [-9.722, 7.306, 12.895], [1.178, 7.269, 12.943], [-4.283, 7.279, 12.946], [-1.598, 11.61, 13.412], [-6.996, 11.711, 13.407], [-1.586, 4.018, 13.319], [-7.024, 7.374, 13.405], [3.909, 7.305, 13.41], [-1.58, 7.454, 13.413], [-0.039, 9.499, 14.221], [-5.543, 9.523, 14.061], [-0.152, 1.884, 14.129], [-8.26, 5.7, 14.423], [2.504, 5.715, 14.342], [-2.762, 5.72, 14.407], [-5.364, 7.623, 14.38], [-10.713, 7.61, 14.469], [0.015, 7.627, 14.742], [-5.317, 11.447, 14.384], [0.06, 3.783, 14.476], [-5.259, 3.828, 14.54], [-2.465, 9.537, 14.428], [-7.925, 9.579, 14.422], [-2.547, 1.827, 14.443], [-5.176, 13.329, 14.98], [-0.315, 5.628, 14.978], [-5.467, 5.721, 14.939], [-3.792, 11.144, 15.52], [1.714, 3.707, 15.278], [-3.558, 3.738, 15.208], [-3.893, 7.908, 15.623], [-9.06, 7.88, 15.436], [1.76, 7.628, 15.5], [0.334, 18.464, 17.219], [-2.426, 14.695, 17.211], [-4.908, 13.495, 17.204], [-1.831, 19.969, 17.309], [-2.049, 17.332, 17.357], [-4.536, 16.15, 17.232], [-6.984, 15.065, 17.284], [-3.979, 21.563, 17.287], [-4.238, 18.818, 17.244], [-6.697, 17.68, 17.258], [-9.184, 16.51, 17.285], [-6.225, 23.057, 17.234], [-6.393, 20.389, 17.124], [-8.911, 19.172, 17.217], [-11.394, 18.051, 17.228], [-8.377, 24.497, 17.37], [-8.639, 21.919, 17.281], [-11.112, 20.726, 17.123], [-2.694, 11.927, 17.222], [0.075, 15.777, 17.226], [-4.204, 12.102, 19.326], [-1.48, 15.886, 19.335], [-3.936, 14.752, 19.313], [-6.376, 13.628, 19.331], [-1.206, 18.569, 19.366], [-3.671, 17.424, 19.344], [-6.107, 16.296, 19.341], [-8.547, 15.143, 19.355], [-3.392, 20.087, 19.33], [-5.843, 18.956, 19.314], [-8.269, 17.816, 19.312], [-10.74, 16.666, 19.359], [-5.574, 21.604, 19.338], [-7.99, 20.462, 19.275], [-10.465, 19.328, 19.279], [-12.878, 18.198, 19.328], [-7.726, 23.11, 19.372], [-10.198, 21.968, 19.321], [-1.754, 13.243, 19.254], [0.925, 17.042, 19.379], [0.321, 18.447, 21.457], [-2.397, 14.643, 21.457], [-4.842, 13.502, 21.457], [-1.853, 19.968, 21.457], [-2.125, 17.306, 21.457], [-4.571, 16.164, 21.457], [-7.016, 15.023, 21.457], [-4.027, 21.49, 21.457], [-4.299, 18.827, 21.457], [-6.744, 17.686, 21.457], [-9.19, 16.545, 21.457], [-6.201, 23.012, 21.457], [-6.473, 20.349, 21.457], [-8.918, 19.208, 21.457], [-11.364, 18.066, 21.457], [-8.375, 24.533, 21.457], [-8.647, 21.87, 21.457], [-11.092, 20.729, 21.457], [-2.668, 11.98, 21.457], [0.049, 15.784, 21.457], [-4.208, 12.107, 23.585], [-1.491, 15.911, 23.585], [-3.937, 14.77, 23.585], [-6.382, 13.628, 23.585], [-1.219, 18.574, 23.585], [-3.665, 17.432, 23.585], [-6.11, 16.291, 23.585], [-8.556, 15.15, 23.585], [-3.393, 20.095, 23.585], [-5.839, 18.954, 23.585], [-8.284, 17.813, 23.585], [-10.73, 16.672, 23.585], [-5.567, 21.617, 23.585], [-8.013, 20.476, 23.585], [-10.458, 19.334, 23.585], [-12.904, 18.193, 23.585], [-7.741, 23.138, 23.585], [-10.186, 21.997, 23.585], [-1.763, 13.248, 23.585], [0.955, 17.052, 23.585]]}, "notes_on_the_results": {"warnings": ["The ceramic's top, from which the height is taken, is at its highest O, and 0.23 Å above the bare face's. Of the atoms in its outer 1 Å, 3 of 12 O have risen by 0.11 to 0.23 Å, 1 of 6 Ti has risen by 0.28 Å, 5 of 12 O have sunk by 0.12 to 0.38 Å and 3 of 6 Ca have sunk by 0.28 to 0.36 Å. The rest have kept their heights within 0.1 Å."]}, "run_times": ["search of a film's placings with PET-MAD (200 atoms): 217 s on 16 vCPUs (AMD EPYC).", "r²SCAN+rVV10 relaxation of a slab, 5 runs (80 to 200 atoms): 67 to 1,927 s each on 16 vCPUs (AMD EPYC, Intel Xeon).", "r²SCAN+rVV10 levels of a slab (200 atoms): 195 s on 16 vCPUs (AMD EPYC)."]}